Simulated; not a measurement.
{"subject": "Diffusion of one W adatom on Ru(0001) with Ti in a quarter of its top layer", "series": ["Adatoms on Ru(0001) with Ti in a quarter of its top layer, in which the adatom changes", "W adatoms on Ru(0001), with a solute in a quarter of its top layer, in which the solute changes"], "substrate": "The cell has Ru₆₀Ti₄ and one adatom, in 10.79 × 10.79 Å at 60°, and is 21.9 Å high. It was cut from the hcp crystal (a = 2.697 Å in r²SCAN+rVV10, and r²SCAN+rVV10's c/a of 1.577), with close-packed rows along x, and its lowest 32 atoms are held. The added element's arrangement is a chosen model, p(2×2), and wasn't compared with others, such as mixed, clustered or misfitted ones. The clean slab was relaxed in each semilocal method, also from one random shake, which found nothing lower by over 0.02 eV. No other reconstruction was tried, whatever the real face does.", "method": {"r²SCAN+rVV10": "Plane-wave PAW in the DFT code, with a cutoff of 450 eV (the middle of a smooth one), 3 × 3 k-points centred on Γ, Gaussian smearing of 0.15 eV extrapolated to zero, and a dipole correction. Sites and saddles were run without spin, unless a test of each found a lower magnetic state. Each site and saddle is converged to 0.03 eV/Å on DFT's own forces, and each saddle's DFT curvature along its path is negative or nearly zero, unless a doubt says otherwise. Forces had an SCF tolerance of 1e-6 eV an atom, which is looser than the default. Each energy had the default, and the program's search for lower electronic states.", "PBEsol": "Converged in the same way at its own lattice constant (-0.2%), with a cutoff of 420 eV. Its points began at r²SCAN+rVV10's, and it had no search of its own for other sites or paths.", "RPBE": "Converged in the same way at its own lattice constant (+1.4%), with a cutoff of 420 eV. Its points began at r²SCAN+rVV10's, and it had no search of its own for other sites or paths.", "search": "The learned potential PET-MAD-S v1.6.0 and then PET-OMAD-S v1.0.0, corrected to this case's 20 r²SCAN+rVV10 points, proposed the structures. From 9 unlike places it found 2 sites and traced 1 path between sites, and 1 exchange with one surface atom, of which DFT followed the lowest if it came within about 0.6 eV of the hops. Every energy here is DFT's, but which sites a saddle joins, and the stability of each point in other directions, rest on that corrected potential. An exchange that DFT didn't follow can still end far below the adatom's lowest site.", "left_out": "The energies have no zero-point or thermal part, and no spin–orbit coupling. The cell is neutral, and the surface has no defects but those named."}, "known_errors": ["No measurement on a strained, capped, alloyed or partly covered metal was compared. Against 87 measured barriers on flat faces, mostly of metals, r²SCAN+rVV10's median error is 26% (0.08 eV), more often too high than too low, which misses our mark of 20%. Between cases that share an adatom or a substrate and differ by over 0.1 eV, it has the right order in 169 of 186 pairs, with a mean error of 47% of the mean difference. The measurements have errors too, and those of different laboratories sometimes differ severalfold. On the 67 that all three have, the median errors are 25% in r²SCAN+rVV10, 26% in PBEsol and 19% in RPBE.", "Against 26 measured adsorption energies of metal atoms, nearly all on metals, r²SCAN+rVV10's median error is 26% (0.53 eV; always guessing the measured median gives 15%), and it binds too strongly in 21. That misses our mark of 10%.", "A harder search from other starts, begun on another potential, was made for 24 random cases of this sort. It changed none of 31 barriers by over 0.03 eV, and 2 more had a value in only one of the searches. Rearranged structures are only met by chance, and it met one over 0.1 eV below the usual search's lowest in 1 of those cases. In one its lowest site was 1.6 eV (20%) higher.", "In 15 random cases on flat metals, two more layers with a finer k-mesh and more vacuum changed barriers by a mean of 0.01 eV (2% of their mean size) and at most 0.03 eV, and adsorption energies by a mean of 0.04 eV (1% or less of their mean size) and at most 0.14 eV. In 1 case the larger cell gave no barrier. In one more the two cells' lowest sites were unlike structures, 2.8 eV apart.", "In 11 random cases on flat metals, a wider cell changed barriers by a mean of 0.01 eV (3% of their mean size) and at most 0.07 eV, and adsorption energies by a mean of 0.04 eV (1% of their mean size) and at most 0.11 eV. In one more the two cells' lowest sites were unlike structures, 1.1 eV apart."], "meanings": "An adsorption energy is from the clean slab and the free atom, and is negative where the atom binds. A barrier for hopping is the highest saddle on the lowest route that was found from the adatom's lowest site to a copy of it, less that site's energy. A structure counts as rearranged, and not as a site, if an atom of the slab has left its place, or if the adatom lies over 2 Å below where it would touch the slab from above (by covalent radii).", "energies_eV": {"barrier for hopping, in the easiest direction": {"r²SCAN+rVV10": 1.82, "PBEsol": 1.768, "RPBE": 1.685}, "adsorption energy": {"r²SCAN+rVV10": -7.382, "PBEsol": -8.171, "RPBE": -6.817}}, "agreement_between_methods": ["The barrier for hopping spans 0.135 eV among these 3 methods, or 8% of their mean size.", "The adsorption energy spans 1.354 eV among these 3 methods, or 18% of their mean size.", "They agree on the sign of each energy that more than one of them gives."], "rates_per_second": {"about": "At 25, 100, 250 and 400 °C, for crossing one copy of that saddle from the site that its barrier counts from, by transition-state theory with no tunnelling or recrossing. Every method takes r²SCAN+rVV10's prefactors, which treat the adatom alone, on a held slab, as a quantum harmonic oscillator. The prefactors haven't been checked against measurements, and an error of 0.1 eV in a barrier changes a rate 49-fold at 25 °C and 5.6-fold at 400 °C.", "hopping, in the easiest direction": {"prefactor": "3.3e12, 3.2e12, 3.2e12, 3.2e12 (from vibrations of 3.1, 3.1 and 6.0 THz at the site, and 3.2 and 5.6 THz across the saddle)", "r²SCAN+rVV10": "5.6e-19, 8.5e-13, 9.4e-6, 7.6e-2", "PBEsol": "4.2e-18, 4.3e-12, 3.0e-5, 1.9e-1", "RPBE": "1.1e-16, 5.7e-11, 1.9e-4, 7.8e-1", "fastest_over_slowest": "1.9e2, 67, 20, 10"}}, "routes_in_r²SCAN+rVV10": {"barrier for hopping, in the easiest direction": "Routes of this height span the whole plane. On the corrected potential one of them has 2 moves, of 3.1 and 3.1 Å, and advances by (5.4, 0.0) Å."}, "sites_and_saddles_in_r²SCAN+rVV10": {"lowest site": {"place": "an hcp hollow (above an atom of the second layer)", "nearest_neighbours_A": "3 Ru at 2.34", "height_over_the_clean_slab's_outermost_atom_A": 1.6, "most_displaced_atom_of_the_slab": "Ru, by 0.13 Å", "adatom's_Bader_charge_e": 0.37, "adatom's_Hirshfeld_moment_muB": 0.0, "change_in_the_work_function_eV": -0.57, "atoms_around_the_adatom_A": "W 0.00 0.00 0.00; Ru -1.43 -0.82 -1.65; Ru 1.43 -0.82 -1.65; Ru 0.00 1.65 -1.65; Ti 0.00 -3.12 -1.56; Ti -2.70 1.56 -1.56; Ti 2.70 1.56 -1.56; Ru 0.00 0.00 -3.81"}, "saddle of the hop": {"energy_over_the_lowest_site_eV": 1.82, "place": "0.3 Å from a bridge", "nearest_neighbours_A": "1 Ru at 2.22, 1 Ti at 2.47, 1 Ru at 2.63", "height_over_the_clean_slab's_outermost_atom_A": 1.63, "most_displaced_atom_of_the_slab": "Ti, by 0.24 Å", "adatom's_Bader_charge_e": 0.15, "adatom's_Hirshfeld_moment_muB": 0.0, "change_in_the_work_function_eV": -0.44, "adatom's_rough_share_of_the_motion_along_the_path": 0.87, "atoms_around_the_adatom_A": "W 0.00 0.00 0.00; Ru 0.54 -1.18 -1.81; Ti -1.05 1.44 -1.71; Ru 1.66 1.27 -1.59; Ru -2.18 -0.97 -1.64; Ru 3.18 -1.03 -1.76; Ru -0.88 -3.42 -1.75; Ru -0.90 -0.27 -3.86; Ru 0.47 3.65 -1.76"}, "other site 1": {"energy_over_the_lowest_site_eV": 0.531, "place": "an fcc hollow (above no atom of the second layer)", "nearest_neighbours_A": "3 Ru at 2.34", "height_over_the_clean_slab's_outermost_atom_A": 1.64, "most_displaced_atom_of_the_slab": "Ru, by 0.16 Å", "adatom's_Bader_charge_e": 0.38, "adatom's_Hirshfeld_moment_muB": 0.0, "change_in_the_work_function_eV": -0.55, "atoms_around_the_adatom_A": "W 0.00 0.00 0.00; Ru -1.44 0.83 -1.65; Ru 1.44 0.83 -1.65; Ru 0.00 -1.66 -1.65; Ti -2.67 -1.54 -1.60; Ti 0.00 3.08 -1.60; Ti 2.67 -1.54 -1.60; Ru 0.00 1.56 -3.88; Ru -1.35 -0.78 -3.88; Ru 1.35 -0.78 -3.88"}}, "clean_surface": {"work_function_eV": {"r²SCAN+rVV10": 4.91, "PBEsol": 4.88, "RPBE": 4.56}, "top_layer's_d_band_centre_from_the_Fermi_level_eV": {"r²SCAN+rVV10": {"Ru": -1.41, "Ti": 1.0}}}, "free_atom": {"moment_muB": {"r²SCAN+rVV10": 6.0, "PBEsol": 6.0, "RPBE": 6.0}, "note": "Each is that method's lowest state, while the real atom has 4 unpaired electrons (by ASE's table)."}, "run_times": ["r²SCAN+rVV10 relaxation of a bulk metal in the DFT code (2 atoms): 12 s on 8 vCPUs (AMD EPYC).", "r²SCAN+rVV10 relaxation of a clean slab (64 atoms): 421 s on 16 vCPUs (AMD EPYC).", "search for sites and paths on the learned potential PET-MAD-S v1.6.0 (65 atoms): 552 s on 8 vCPUs (AMD EPYC).", "r²SCAN+rVV10 single points that steer the search in the DFT code, 6 runs (65 atoms): 20 to 23 s each on one H100.", "search for sites and paths on the learned potential PET-OMAD-S v1.0.0, corrected to the DFT points so far, 3 runs (65 atoms): 60 to 198 s each on 8 vCPUs (AMD EPYC, Intel Xeon).", "r²SCAN+rVV10 points that settle a minimum, and its search for lower states, in the DFT code, 2 runs (65 atoms): 43 to 45 s each on one H100.", "r²SCAN+rVV10 points that settle a saddle, and its search for lower states, in the DFT code (65 atoms): 45 s on one H100.", "r²SCAN+rVV10 single point of a clean slab, with the search for lower states, in the DFT code (64 atoms): 713 s on 16 vCPUs (AMD EPYC).", "r²SCAN+rVV10 states of a free atom in the DFT code (1 atoms): 31 s on 8 vCPUs (AMD EPYC).", "r²SCAN+rVV10 single points for the adatom's vibrations in the DFT code, 2 runs (65 atoms): 22 to 39 s each on one H100.", "PBEsol relaxation of a bulk metal in the DFT code (2 atoms): 8 s on 8 vCPUs (AMD EPYC).", "PBEsol relaxation of a clean slab, 2 runs (64 atoms): 35 to 305 s each on 16 vCPUs (AMD EPYC).", "PBEsol single point of a clean slab, with the search for lower states, in the DFT code (64 atoms): 302 s on 16 vCPUs (AMD EPYC).", "PBEsol states of a free atom in the DFT code (1 atoms): 13 s on 8 vCPUs (AMD EPYC).", "PBEsol points that settle a minimum, and its search for lower states, in the DFT code (65 atoms): 27 s on one H100.", "PBEsol points that settle a saddle, and its search for lower states, in the DFT code (65 atoms): 30 s on one H100.", "RPBE relaxation of a bulk metal in the DFT code (2 atoms): 8 s on 8 vCPUs (AMD EPYC).", "RPBE relaxation of a clean slab, 2 runs (64 atoms): 36 to 313 s each on 16 vCPUs (AMD EPYC).", "RPBE single point of a clean slab, with the search for lower states, in the DFT code (64 atoms): 292 s on 16 vCPUs (AMD EPYC).", "RPBE states of a free atom in the DFT code (1 atoms): 13 s on 8 vCPUs (AMD EPYC).", "RPBE points that settle a minimum, and its search for lower states, in the DFT code (65 atoms): 27 s on one H100.", "RPBE points that settle a saddle, and its search for lower states, in the DFT code (65 atoms): 30 s on one H100."]}